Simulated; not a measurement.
{"formula": "LiTlPu2O8", "space_group": "Cmmm", "property": "effective masses", "method": {"name": "r²SCAN without spin–orbit coupling or phonons, as the bare bands' conductivity masses, averaged over each edge's carriers at 300 K", "program": "The DFT code and BoltzTraP2 26.3.1"}, "notes": ["A carrier's mass is the harmonic mean over directions.", "The distance to the next band is the least at one k-point, among the states within 0.1 eV of the edge.", "The masses are averaged over magnetic domains.", "The moments are held in their order, which a real crystal may have lost at 300 K. Another order, even of nearly the same energy, can halve or double a heavy mass.", "In reality an actinide's 5f bands are much changed by spin–orbit coupling and by correlation, which are left out, so the figures for any edge that is made of them are only a rough guide.", "The remaining notes are on the crystal's structure and ground state.", "A partly filled 5f shell has several states in r²SCAN, and a calculation can end in one that is up to 0.1 eV per atom above the lowest, with another gap and another ranking of the magnetic orders.", "r²SCAN puts the filled 5f levels of plutonium too high and the empty ones too low, so the real gap may be much wider than r²SCAN's, as it was by 1.5 to 2 eV in our tests of three dioxides.", "r²SCAN can choose the wrong magnetic order, or give one to a crystal that really has none."], "caution": "Some of these results are doubtful; see the notes after them.", "values": {"electron_mass_mₑ": 4.6, "electron_masses_by_direction_mₑ": {"along c": 2.1, "along b": 8.5, "along a": 14}, "electron_density_of_states_mass_mₑ": 4.7, "effective_density_of_conduction_states_at_300_K_per_cm3": 2.6e+20, "distance_to_the_next_conduction_band_of_its_spin_eV": 0.15, "hole_mass_mₑ": 5.7, "hole_masses_by_direction_mₑ": {"along c": 2.1, "along a": 33, "along b": 33}, "hole_density_of_states_mass_mₑ": 11, "effective_density_of_valence_states_at_300_K_per_cm3": 8.9e+20, "distance_to_the_next_valence_band_of_its_spin_eV": 0.07}, "structure": {"cell": {"a": 6.715, "b": 6.672, "c": 7.175}, "sites": [["Li", "2a", 0, 0, 0], ["Tl", "2d", 0, 0, 0.5], ["Pu", "4l", 0, 0.5, 0.2359], ["O", "4i", 0, 0.3081, 0], ["O", "4j", 0, 0.3056, 0.5], ["O", "8o", 0.2235, 0, 0.2365]], "relaxed_in": "r²SCAN", "starting_structure": "a calculated one from the Alexandria database"}, "ground_state": {"method": "r²SCAN", "program": "dft", "energy_above_hull_meV_per_atom": 69, "magnetic_order": "antiferromagnetic", "kind_of_order_is_decided_in_this_method": false}, "notes_on_the_results": {"notes": ["The gap of these bands, 0.75 eV, is well under HSE06's, 2.39, so their edges may be other states than the real ones, or have other shapes.", "The magnetic cell is twice as large as the crystal's primitive cell. That folds the bands, so the next band can be the same one, brought from another wavevector.", "The remaining notes are on the crystal's structure and ground state.", "The ground state's moments on plutonium are the spins alone, without the orbital moments that spin–orbit coupling brings. The real moments on plutonium, and their order, may be quite different, or they may vanish.", "The magnetic order is undecided, since the lowest states are too close to rank with confidence.", "The gap depends on the order: in r²SCAN and on the same k-points, another state, with a net moment of 4.0 μB per formula unit, has a gap that is 0.10 eV narrower.", "In its magnetic order, a distortion strains the crystal by up to 1.0% and shifts atoms by up to 0.08 Å, which is averaged out in the structure that is given."], "on_the_method": {"known_error": "We have no test on magnets or on bands as narrow as its electrons' and holes', whose masses depend strongly on the functional, and whose real carriers often hop as small polarons."}}, "run_times": {"this_property": ["r²SCAN single point with band energies, 6 runs (24 atoms, 120 k-points, spin-polarised): from 34 s (bands at 1 k-point) to 2.1 min (bands at 320 k-points) on 16 vCPUs, summing to 7.6 min.", "BoltzTraP2, band interpolation and Boltzmann transport (24 atoms, 12 bands, 540 irreducible k-points): 7 s on 4 vCPUs (AMD EPYC).", "Together these used 2.0 vCPU-hours."]}}